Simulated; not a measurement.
{"formula": "CeBiOS2", "space_group": "P4/nmm", "property": "lattice thermal conductivity", "of": {"temperature_K": 600}, "method": {"name": "the phonons' Boltzmann equation with three-phonon, four-phonon and isotope scattering but none by electrons or spins, and wave-like tunnelling between branches, on forces from r²SCAN+rVV10", "program": "The DFT code, phono3py 4.13 and FourPhonon 1.3, with our own scripts for the force constants", "known_error": "In our tests near 300 K, some in PBEsol, crystals that were too anharmonic for this method or had imaginary modes came out at 0.3 to 4 times the measured value."}, "notes": ["The crystal is taken as perfectly ordered, and any mixing of its elements on one kind of site, as in a solid solution, would usually lower the conductivity, and greatly if their masses differ widely.", "An element's sites are numbered in the order in which the structure lists them.", "The supercells' electrons are smeared by 0.2 eV, which weakens any anomaly that comes from the Fermi surface.", "Wavevectors q are in the reciprocal axes of the conventional cell.", "The vibrations are calculated without spin–orbit coupling, which can shift them with such heavy atoms.", "The remaining notes are on the crystal's structure and ground state.", "r²SCAN leaves the 4f electron of trivalent Ce at the Fermi level, which can make an insulator a metal. A partly filled 4f shell has several states in r²SCAN, and a calculation can end in one that is up to 0.1 eV per atom above the lowest.", "r²SCAN+rVV10 can give a metal moments that are too large, or that the real one lacks, and can choose the wrong order."], "caution": "Some of these results are doubtful; see the notes after them.", "structure": {"origin_choice": 2, "cell": {"a": 3.995, "c": 13.593}, "sites": [["Ce", "2c", 0.25, 0.25, 0.0911], ["Bi", "2c", 0.25, 0.25, 0.6253], ["O", "2a", 0.75, 0.25, 0], ["S", "2c", 0.25, 0.25, 0.3855], ["S", "2c", 0.25, 0.25, 0.813]], "relaxed_in": "r²SCAN+rVV10", "starting_structure": "a calculated one from the Materials Project"}, "values": {"conductivity_W_per_m_K": null}, "ground_state": {"method": "r²SCAN+rVV10", "program": "dft", "energy_above_hull_meV_per_atom": 6, "magnetic_order": "ferromagnetic", "kind_of_order_is_decided_in_this_method": false}, "notes_on_the_results": {"notes": ["The conductivity isn't settled, since at 600 K the calculated widths of its phonons are on average 11.4% of their frequencies, and we trust this perturbation theory only up to 8%. The fitted force constants give no imaginary phonon.", "The solution itself came to 1.57 W/(m K), as a mean over directions. That and the figures below may be far off, and count as no values. In our tests, crystals that were too anharmonic mostly came out at 0.4 to 0.9 times their measured conductivities, but CuI at 4 times. The force constants were fitted to the forces in 44 randomly displaced supercells, without the long-range forces of Born charges, which need a gap.", "By direction, the solution came to 2.16 W/(m K) in the plane of a and b, and 0.40 along c. The lowest isn't settled, since much of it is tunnelling between modes, which this method overestimates across weakly bound layers or chains.", "The forces are those of the ferromagnetic state that was calculated, at 0 K. Its spins then have less symmetry than the crystal, so the fit averages the force constants over their domains, and misses the harmonic forces by 3.8%. Heat that the spins carry is left out, and so is their scattering of phonons. That scattering would lower the lattice's part, above all where the spins are disordered. In r²SCAN+rVV10 the crystal has no gap, or one of under 0.1 eV. Heat that electrons carry, which is most of a good metal's, is left out, and so is their scattering of phonons. In our test, InAs, InSb and black phosphorus, whose calculated gaps are under 0.1 eV, came within 13% of their measured conductivities. Cu, TiC and θ-TaN came within 15% of the lattice's part in published calculations that have that scattering, but W was 4 times as high. Al was about 2 to 3.5 times as high as published even without it. TiN, HfN, TaC and NbC, which were checked for their high values, were 4 to 9 times as high as published lattice parts.", "The heat capacity is 1.87 MJ/(m³ K). In displacements as large as classical thermal motion's, the cubic forces are 27% of the harmonic ones. The strongest bonds set that figure, which says little of a loosely held atom. Over all the modes, most of which carry little heat, the phonons' widths are on average 11.4% of their frequencies. Four-phonon collisions make 15% of the scattering of those that carry the heat.", "Half of the heat is carried by phonons below 95 cm⁻¹, and nine tenths below 356, in a spectrum that reaches 473. Half is carried by free paths of over 1.6 nm, in modes that hold 14% of the heat capacity. Half is carried by phonons that are faster than 2.5 km/s, and half by those that live longer than 0.65 ps. These medians follow whichever modes still carry the heat, so more scattering can raise them.", "By frequency, in steps of 50 cm⁻¹ from zero, the shares of the heat are 24, 29, 11, 10, 3, 5, 7 and 6%, with 5% above 400. By branch, counted from the lowest at each wavevector, the first 6 carry 12, 7, 8, 4, 6 and 6%, and the other 24 together 57%.", "These are the 8 modes with the largest shares of the heat on this mesh of 845 wavevectors, each with its number of equivalent wavevectors, its frequency, speed and lifetime, and their joint share: branch 3 at q = (0, 0, 1/5), ×2, 16 cm⁻¹, 3.3 km/s, 26 ps, 1.4%; branch 1 at q = (1/13, 0, 0), ×4, 10 cm⁻¹, 2.0 km/s, 20 ps, 1.2%; branch 3 at q = (1/13, 0, 1/5), ×8, 31 cm⁻¹, 4.0 km/s, 2.6 ps, 1.0%; branch 1 at q = (1/13, 0, 1/5), ×8, 16 cm⁻¹, 2.1 km/s, 7.6 ps, 0.8%; branch 2 at q = (1/13, 1/13, 1/5), ×8, 20 cm⁻¹, 2.0 km/s, 8.1 ps, 0.7%; branch 3 at q = (1/13, 0, 0), ×4, 28 cm⁻¹, 4.2 km/s, 2.4 ps, 0.7%; branch 2 at q = (1/13, 1/13, 0), ×4, 16 cm⁻¹, 2.1 km/s, 13 ps, 0.7%; branch 1 at q = (2/13, 0, 1/5), ×8, 26 cm⁻¹, 2.0 km/s, 8.4 ps, 0.6%. The modes nearest Γ also stand for the longer waves that the mesh misses, so their shares, and those of the lowest frequencies, depend on the mesh.", "It would be 20% higher without four-phonon scattering, the same with one isotope of each element, and 8% lower by relaxation times, which treat every collision as resisting the flow. Tunnelling between modes gives 19% of it, or 0.30 W/(m K), which is left out of the shares of the heat above. Our own correction for the longest sound waves, which phono3py's mesh samples poorly, gives 3% of the conductivity. In grains of 100 nm, whose walls scatter every phonon, it is 1.52 W/(m K), or 97% as much. That includes 0.30 W/(m K) of tunnelling, which was calculated again with the walls' scattering added to the modes' widths. Of the heat in those grains, tunnelling aside, half is carried below 98 cm⁻¹ and nine tenths below 361, and the lowest three branches carry 24%. Tunnelling isn't calculated again for the mean values without four-phonon scattering and with one isotope of each element, but is held at 0.30 W/(m K).", "By the fitted force constants, the lowest optical mode at Γ is 32 cm⁻¹, moving the atoms mostly perpendicular to c, with 83% of its kinetic energy on Bi and 17% on S (16% on S1); and the lowest mode of the waves that double the cell, at Z, is 13 cm⁻¹, moving the atoms mostly perpendicular to c, with 46% of its kinetic energy on Ce, 31% on Bi and 18% on S. Under 40 cm⁻¹ the fit can be off by tens of cm⁻¹, and can hide a weak instability. A mode can be low because its atoms are heavy, so these shares needn't show which atom is held most loosely.", "At 600 K its phonons are strongly damped. Heat then also shifts their frequencies, which is left out, and can change the value by a third or more.", "Its harmonic spectrum, by frozen waves, isn't settled, since shifts of the atoms by about 0.003 Å changed the energy or the moments by more than harmonic forces allow. So its stability isn't known, and the same may have spoilt the numbers here.", "The remaining notes are on the crystal's structure and ground state.", "The magnetic order is undecided, since the lowest states are too close to rank with confidence.", "A distortion to a lower symmetry strains the crystal by up to 0.4%, which is averaged out in the structure that is given."]}, "run_times": {"this_property": ["Drawing of randomly displaced supercells: 1 s on 4 vCPUs (AMD EPYC).", "r²SCAN+rVV10 single point, 48 runs (spin-polarised): from 3.1 min (60 atoms, 18 k-points) to 33 min (100 atoms, 30 k-points) on 16 vCPUs (AMD EPYC), summing to 11 h.", "phono3py and FourPhonon, phonon Boltzmann transport with three-phonon scattering and randomly sampled four-phonon processes, after a fit of force constants to given forces (10 atoms, 845 three-phonon q-points): 1.9 min on 16 vCPUs (AMD EPYC).", "Together these used 178 vCPU-hours."]}}